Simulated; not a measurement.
{"formula": "Mo6Co7", "space_group": "R-3m", "property": "phonon-limited electrical resistivity", "method": {"name": "An attempt at harmonic phonons and their coupling to each spin's electrons by linear response in PBEsol, without spin–orbit coupling, and then at the Boltzmann equation with the spins held as they came out, whose result our own script scales to the converged plasma energies", "program": "dft"}, "notes": ["Magnons and disorder of the spins are left out. They add to the resistivity and mix the two spins' currents, the more so the nearer the ordering temperature is, which isn't calculated here.", "These numbers are for spins that are held in order, which can itself make directions differ. If the real crystal orders only below 300 K, or not at all, then at 300 K its current isn't polarised, and any disordered moments may scatter more than the phonons do.", "It's in PBEsol since we don't run r²SCAN's linear response on magnets.", "The remaining notes are on the crystal's structure and ground state.", "r²SCAN puts the magnetic metals Cr, Fe and Co too low in energy beside many of their compounds, so one that has been made can seem unstable, most of all where that element is among its competing phases.", "r²SCAN can give a metal moments that are too large, or that the real one lacks, and can choose the wrong order."], "caution": "Some of these results are doubtful; see the notes after them.", "structure": {"cell": {"a": 4.756, "c": 25.549}, "sites": [["Mo", "6c", 0, 0, 0.1666], ["Mo", "6c", 0, 0, 0.3479], ["Mo", "6c", 0, 0, 0.4529], ["Co", "3a", 0, 0, 0], ["Co", "18h", 0.1681, 0.8319, 0.9243]], "relaxed_in": "r²SCAN", "starting_structure": "a measured one from the Crystallography Open Database"}, "values": {"resistivity_300K_microohm_cm": null}, "ground_state": {"method": "r²SCAN", "program": "dft", "energy_above_hull_meV_per_atom": 83, "magnetic_order": "ferromagnetic", "kind_of_order_is_decided_in_this_method": false}, "notes_on_the_results": {"notes": ["No value is given. PBEsol loses or turns 85% of its moments, so the response would be of another state than the ground state's. Either state may be the real one.", "The run's numbers follow all the same. They may be far off.", "The DFT code relaxed the crystal again in PBEsol, starting from the ground state's magnetic order, where its volume is 4.3% smaller. The moments within its atoms' spheres are 85% below the ground state's, and its net moment is 1.72 μB per formula unit, against the ground state's 11.61. Linear response gave its harmonic phonons and their coupling to each spin's electrons, on a mesh that stands for a supercell 14 Å wide.", "With the spins held as they came out, the Boltzmann equation gives a perfect crystal 71.8 μΩ cm from phonons at 300 K, as the inverse of its mean conductivity. It is 67.2 in the plane of a and b, and 83.0 along c. The mean free path, weighted by the current, is 2.22 nm. That is so short that a real crystal's resistivity would begin to saturate.", "Carriers, in PBEsol: those of the majority spin have a plasma energy of 2.07 eV and 0.46 states per eV per atom, with λ = 0.52 and λ_tr = 0.54. Those of the minority have a plasma energy of 2.14 eV and 0.58 states per eV per atom, with λ = 0.65 and λ_tr = 0.68. λ_tr counts each collision by how much it turns the current.", "By Ziman's formula, each spin's conductivity goes as its plasma energy squared over λ_tr. If only phonons scatter, and no collision flips a spin, the current's spin polarisation is then +8%.", "By Drude's formula, the resistivity is scaled from the plasma energies on the Fermi surface's mesh to the converged ones. On half as many points along each axis of that mesh, it differs by up to 6%. For a spin that carries much of the current, the density of states on the mesh for the Fermi surface is 3% above the converged one, so λ is probably about as much too high. The phonons' own mesh wasn't refined. At q = (0, 0, 1.5) and q = (0.5, 0, 0.5) in the reciprocal axes of the cell that is given, where a distortion would double the primitive cell, the phonons are merely interpolated, so an instability there could be missed.", "The remaining notes are on the crystal's structure and ground state.", "The magnetic order is undecided, since the lowest states are too close to rank with confidence."], "on_the_method": {"known_error": "It leaves out magnons and disorder of the spins, and in our tests it gave 0.24 to 0.79 times the measured resistivities of seven magnets that are ordered at 300 K, and Fe's current a polarisation of 21%, against 77% measured in a film (arXiv:2412.20531). Those runs had passed the checks that this one failed."}}, "run_times": {"this_property": ["PBEsol single point, 2 runs (13 atoms, spin-polarised): 8 s (64 k-points) and 27 s (578 k-points) on 4 vCPUs.", "PBEsol relaxation (13 atoms, 256 k-points, spin-polarised, 6 steps): 41 s on 4 vCPUs (Intel Xeon 6975P-C).", "PBEsol DFPT electron–phonon coupling with its ground state and Boltzmann resistivity (13 atoms, 128 k-points, 16-point q-mesh, 3,456-point fine k- and q-mesh, spin-polarised): 86 min on 60 vCPUs (AMD EPYC).", "Together these used 86 vCPU-hours."]}}